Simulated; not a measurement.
{"series": "Guests making the same hops into vacancies of amorphous Ta₃₉Al₁₄N₄₇, in which only the guest changes", "guest": "Nb", "host": "amorphous Ta₃₉Al₁₄N₄₇", "what": "One Nb atom on a site of Ta, hopping into a vacancy of that site's element beside it. A real glass needn't diffuse by vacancies, which can close up, above all when it's warm.", "method": "Plane-wave PAW DFT in our DFT code, in neutral cells at the host's own lattice, with a Gaussian smearing of 0.1 eV and no vibrational terms. r²SCAN relaxed the atoms to about 0.025 eV/Å, and ran climbing-image elastic bands to 0.06, at the one k-point (¼, ¼, ¼) and without the program's default test that a top has only one unstable direction. Its energies are single points with a search for lower electronic states, on a shifted 2×2×2 mesh, with a smooth cutoff centred on 510 eV, and are extrapolated to no smearing. PBEsol and RPBE have the same structures, scaled to the host's volume in that functional, with no relaxation or search of their own, so a very low barrier can come out negative. They start from r²SCAN's state, or for a foreign guest from V to Ni afresh, with a moment on it.", "search": "The learned potential PET-MAD-S 1.6 tried 24 random vacancies, each with up to three of its nearest like atoms. 22 stayed open at both ends of a hop with a barrier, and each took its easiest such hop. r²SCAN ran 12 of them for the host's own atom, and these are among those that it confirmed. So they aren't a fair sample of all its sites, and probably favour that atom over a guest. A guest starts from that atom's band. The potential also relaxed three bowed paths for it, and r²SCAN ran the lowest that went another way, if that was about as low. Other neighbours' hops, and the vacancy's way back round the guest, weren't tried.", "definitions": "The substitution energy is that of exchanging a host atom for the guest, with both elements as reservoirs. It and the binding count from any lower state to which the host relaxed once its atom was put back (host_settled_by_eV). A vacancy's formation energy is against its own element too. The binding is positive where the guest makes the vacancy cheaper to form. The barrier is the path's top over its start. The activation over the host's own atom is the guest's barrier, less that atom's on the same hop and less the binding. An element's reference is its crystal, relaxed in each functional: body-centred cubic Nb; body-centred cubic Ta. A rate is (kT/h) exp(−barrier/kT), with that prefactor assumed, for a guest that is already at the start. It ignores the hop back, and so is no rate of diffusion. Neighbours lie within 0.45 Å of the sum of the two covalent radii. Charges and volumes are Bader's, and are null where the program warned of unstable basins at or beside the guest, and for Be, whose charges proved erratic. Moments are Hirshfeld's, and in a host that is otherwise no magnet a small one on the cell alone may be an artefact. atoms_near lists those within 3.6 Å of the guest, by their x, y and z from it in Å. band is at the one k-point, and gives each image's distance of the guest from its start in Å, and its energy in eV. Of the other bands, an unfinished one was usually stopped as too high, so its top is no saddle, and one to no well ends under 0.05 eV below its top. band's_warnings are the program's own codes. estimated_change_at_a_relaxed_volume_eV comes from the pressures and the bulk modulus, and isn't included in any value.", "lab_check": "This sort of host hasn't been checked. In metallic glasses, changes between guests in the main method's mean activation over the host's own atom missed those in measured activation energies of diffusion by 105% of their size.", "known_errors": "Sites differ, and one guest's barriers in one host scatter by a median 60% of their mean. A missed path leaves a barrier too high. Twice as many bowed paths from another seed moved 48 barriers by a mean of 0.000 eV (0.0% of their mean size). Going from the one k-point to the mesh moved 1309 barriers of voids and vacancies by a mean of 0.05 eV (5% of their mean size), and a 3×3×3 mesh then moved 16 voids' barriers by a mean of 0.02 eV (1% of their mean size). VASP's r²SCAN, on the same structures, differed from 23 barriers by a mean of 0.005 eV (0.5% of their mean size). The test of a top's order left 13 voids' barriers unchanged, 12 of them in metallic glasses. Three more, in trial cells of nitrides, gave no comparison, as the repeat found a lower start. No larger cell was tried.", "the_host": {"cells": "3 periodic cells with no surface, chosen from four or five for a low energy and no strong Bragg peak, though so small a cell can be partly ordered or demixed. Learned potentials quenched them from the melt (NEP89, under 1 GPa, at about 500 and 600 K/ps; PET-MAD-S 1.6 at about 200 K/ps), with springs to keep hot anions from pairing. The learned PET-MAD-S 1.6 annealed each briefly and kept whichever of 430 or more local disturbances, swaps of unlike atoms among them, lowered it, and r²SCAN relaxed it to about zero stress. Such a glass can still settle further, and a deposited film can be more porous, less pure or crystalline.", "atoms_in_a_cell": {"Al": 16, "N": 52, "Ta": 44}, "in_r²SCAN_without_spin": {"density_g_cm3": 11.05, "one_cell's_rough_bulk_modulus_GPa": 220, "states_at_the_Fermi_level_per_eV_and_atom": 0.23}}, "over_the_hops": {"on_Ta_sites": {"substitution_energy_eV": {"count": 4, "mean": {"r²SCAN": -0.06, "PBEsol": -0.04, "RPBE": -0.06}, "r²SCAN's_range": [-0.13, -0.02], "r²SCAN's_standard_error": 0.03, "methods'_agreement_beyond_0.05_eV": {"on_each_member's_sign": {"agree": 2, "disagree": 0, "too_close_to_tell": 2}, "on_each_pair's_order": {"agree": 2, "disagree": 0, "too_close_to_tell": 4}}}, "binding_to_the_vacancy_eV": {"count": 4, "mean": {"r²SCAN": -0.14, "PBEsol": -0.12, "RPBE": -0.12}, "r²SCAN's_range": [-0.29, 0.0], "r²SCAN's_standard_error": 0.06, "methods'_agreement_beyond_0.05_eV": {"on_each_member's_sign": {"agree": 3, "disagree": 0, "too_close_to_tell": 1}, "on_each_pair's_order": {"agree": 5, "disagree": 0, "too_close_to_tell": 1}}}, "barrier_eV": {"count": 4, "mean": {"r²SCAN": 1.39, "PBEsol": 1.44, "RPBE": 1.36}, "r²SCAN's_range": [0.85, 1.9], "r²SCAN's_standard_error": 0.28, "methods'_agreement_beyond_0.05_eV": {"on_each_member's_sign": {"agree": 4, "disagree": 0}, "on_each_pair's_order": {"agree": 5, "disagree": 1}}}, "activation_over_the_host's_own_atom_eV": {"count": 4, "mean": {"r²SCAN": 0.06, "PBEsol": 0.04, "RPBE": 0.04}, "r²SCAN's_range": [-0.12, 0.25], "r²SCAN's_standard_error": 0.1, "methods'_agreement_beyond_0.05_eV": {"on_each_member's_sign": {"agree": 4, "disagree": 0}, "on_each_pair's_order": {"agree": 4, "disagree": 0, "too_close_to_tell": 2}}}}}, "hops": [{"hop": 1, "cell": 1, "between_sites_of": "Ta", "barrier_eV": {"r²SCAN": 1.84, "PBEsol": 1.9, "RPBE": 1.82}, "end_over_start_eV": {"r²SCAN": -0.66, "PBEsol": -0.53, "RPBE": -0.57}, "substitution_energy_eV": {"r²SCAN": -0.02, "PBEsol": -0.01, "RPBE": 0.0}, "binding_to_the_vacancy_eV": {"r²SCAN": 0.0, "PBEsol": 0.01, "RPBE": -0.01}, "activation_over_the_host's_own_atom_eV": {"r²SCAN": -0.12, "PBEsol": -0.08, "RPBE": -0.1}, "barrier_of_the_host's_own_atom_eV": {"r²SCAN": 1.95, "PBEsol": 1.96, "RPBE": 1.94}, "vacancy's_formation_energy_with_no_guest_eV": {"r²SCAN": 3.14, "PBEsol": 3.39, "RPBE": 2.72}, "log10_of_the_hop's_rate_per_s": {"100 °C": {"r²SCAN": -12.0, "PBEsol": -12.7, "RPBE": -11.8, "spread": 0.9}, "400 °C": {"r²SCAN": -0.6, "PBEsol": -1.0, "RPBE": -0.5, "spread": 0.5}}, "in_r²SCAN": {"with_no_vacancy": {"distance_from_the_site_Å": 0.0, "neighbours": {"Al": {"count": 1, "shortest_Å": 3.13, "mean_Å": 3.13}, "N": {"count": 4, "shortest_Å": 2.12, "mean_Å": 2.26}, "Ta": {"count": 11, "shortest_Å": 2.93, "mean_Å": 3.13}}, "charge_e": 1.17, "volume_Å³": 14.7, "moment_μB": 0.0}, "at_the_start": {"neighbours": {"Al": {"count": 1, "shortest_Å": 3.18, "mean_Å": 3.18}, "N": {"count": 4, "shortest_Å": 2.11, "mean_Å": 2.28}, "Ta": {"count": 10, "shortest_Å": 2.91, "mean_Å": 3.15}}, "charge_e": 1.29, "volume_Å³": 15.2, "moment_μB": 0.0, "atoms_near": "N 1.57 -1.24 0.68; N -1.94 0.30 0.85; N 0.88 -0.37 -1.94; N -1.82 -1.03 -1.75; Ta -2.52 -1.46 0.07; Ta -1.59 2.22 1.18; Ta 0.79 2.94 -0.21; Ta -0.31 -2.61 1.62; Ta -1.29 -0.14 2.82; Ta 2.97 0.40 0.89; Ta 2.55 -1.39 -1.25; Al 0.87 1.25 -2.80; Ta -0.27 -1.93 -2.60; Ta 0.95 2.03 2.42; Ta 1.66 -0.94 2.92"}, "at_the_top": {"neighbours": {"Al": {"count": 1, "shortest_Å": 2.77, "mean_Å": 2.77}, "N": {"count": 4, "shortest_Å": 2.08, "mean_Å": 2.26}, "Ta": {"count": 7, "shortest_Å": 2.84, "mean_Å": 3.22}}, "charge_e": 1.4, "volume_Å³": 15.7, "moment_μB": 0.0, "atoms_near": "N -1.46 -0.12 1.48; N 1.48 -0.82 -1.32; N -1.29 -1.42 -1.12; N -0.27 1.29 -2.25; Al 1.51 0.81 -2.18; Ta -1.06 1.82 1.91; Ta 1.29 2.51 0.44; Ta -1.97 -1.95 0.75; Ta 0.31 -2.38 -1.92; Ta -0.65 -0.66 3.35; N 2.50 -2.01 1.47"}, "moving_most_across_the_top": "the guest", "at_the_end": {"neighbours": {"Al": {"count": 3, "shortest_Å": 2.89, "mean_Å": 3.04}, "N": {"count": 4, "shortest_Å": 2.01, "mean_Å": 2.15}, "Ta": {"count": 8, "shortest_Å": 2.82, "mean_Å": 3.27}}, "charge_e": null, "moment_μB": 0.0}, "jump_Å": 2.82, "neighbours_left_behind": 9, "other_atoms_that_moved_over_1_Å": [], "band": [[0.0, 0.0], [0.1, 0.18], [0.4, 1.09], [1.0, 1.76], [1.6], [2.0, 0.76], [2.6, -0.43], [2.8, -0.74]], "moved_with_spin": false, "rise_in_the_cell's_pressure_from_start_to_top_GPa": 0.01, "estimated_change_at_a_relaxed_volume_eV": {"barrier": 0.0}}}, {"hop": 2, "cell": 1, "between_sites_of": "Ta", "barrier_eV": {"r²SCAN": 0.85, "PBEsol": 0.7, "RPBE": 0.81}, "end_over_start_eV": {"r²SCAN": -1.81, "PBEsol": -2.15, "RPBE": -1.66}, "substitution_energy_eV": {"r²SCAN": -0.1, "PBEsol": -0.07, "RPBE": -0.1}, "binding_to_the_vacancy_eV": {"r²SCAN": -0.17, "PBEsol": -0.17, "RPBE": -0.16}, "activation_over_the_host's_own_atom_eV": {"r²SCAN": 0.25, "PBEsol": 0.2, "RPBE": 0.24}, "barrier_of_the_host's_own_atom_eV": {"r²SCAN": 0.77, "PBEsol": 0.67, "RPBE": 0.74}, "vacancy's_formation_energy_with_no_guest_eV": {"r²SCAN": 3.38, "PBEsol": 4.07, "RPBE": 2.87}, "log10_of_the_hop's_rate_per_s": {"100 °C": {"r²SCAN": 1.4, "PBEsol": 3.5, "RPBE": 1.9, "spread": 2.1}, "400 °C": {"r²SCAN": 6.8, "PBEsol": 7.9, "RPBE": 7.1, "spread": 1.1}}, "in_r²SCAN": {"with_no_vacancy": {"distance_from_the_site_Å": 0.0, "neighbours": {"Al": {"count": 2, "shortest_Å": 2.9, "mean_Å": 2.94}, "N": {"count": 5, "shortest_Å": 2.06, "mean_Å": 2.23}, "Ta": {"count": 7, "shortest_Å": 2.85, "mean_Å": 3.05}}, "charge_e": 1.43, "volume_Å³": 13.3, "moment_μB": 0.0}, "at_the_start": {"neighbours": {"Al": {"count": 2, "shortest_Å": 2.88, "mean_Å": 2.91}, "N": {"count": 5, "shortest_Å": 2.1, "mean_Å": 2.17}, "Ta": {"count": 6, "shortest_Å": 2.92, "mean_Å": 3.11}}, "charge_e": 1.77, "volume_Å³": 12.8, "moment_μB": 0.0, "atoms_near": "N 1.04 -0.37 1.78; N 0.43 -0.70 -1.95; N -1.77 -0.01 1.27; N -1.55 0.98 -1.24; N 1.71 1.47 -0.06; Al -0.41 0.78 -2.74; Ta -2.85 -0.47 -0.42; Ta 0.52 -2.47 1.47; Ta -0.70 -2.39 -1.57; Al 2.89 0.19 -0.57; Ta -0.69 -0.20 3.00; Ta 1.77 1.64 2.02; N -1.11 2.86 1.58"}, "at_the_top": {"neighbours": {"Al": {"count": 1, "shortest_Å": 3.09, "mean_Å": 3.09}, "N": {"count": 5, "shortest_Å": 1.97, "mean_Å": 2.18}, "Ta": {"count": 9, "shortest_Å": 2.85, "mean_Å": 3.38}}, "charge_e": 2.13, "volume_Å³": 12.2, "moment_μB": 0.0, "atoms_near": "N -0.70 1.56 0.97; N -1.20 -0.42 -1.63; N -1.38 -1.26 0.96; N 2.11 0.16 -0.36; N 1.38 -1.73 1.40; Ta 2.21 0.26 1.78; Al 0.06 -0.71 -3.01; Ta -0.26 -1.50 2.70; Ta -2.51 -1.78 -0.71; N -1.54 2.33 -1.56; N 0.84 -2.20 -2.24; Ta -2.68 0.10 1.98; N 0.89 0.88 -3.10; Ta 0.76 3.11 1.12; Al 3.12 -1.28 -0.85; Ta -2.55 0.87 -2.31; Ta -2.31 2.68 0.31"}, "moving_most_across_the_top": "the guest", "at_the_end": {"neighbours": {"Al": {"count": 1, "shortest_Å": 2.94, "mean_Å": 2.94}, "N": {"count": 6, "shortest_Å": 2.0, "mean_Å": 2.16}, "Ta": {"count": 5, "shortest_Å": 2.82, "mean_Å": 3.11}}, "charge_e": 2.26, "volume_Å³": 10.8, "moment_μB": 0.0}, "jump_Å": 2.63, "neighbours_left_behind": 9, "other_atoms_that_moved_over_1_Å": [], "band": [[0.0, 0.0], [0.2, 0.21], [0.6, 0.68], [1.1, 0.59], [1.2, 0.66], [1.5, 0.79], [1.8, 0.6], [2.1, 0.19], [2.5, -0.95], [2.7, -1.68], [2.6, -1.81]], "moved_with_spin": false, "rise_in_the_cell's_pressure_from_start_to_top_GPa": -0.51, "estimated_change_at_a_relaxed_volume_eV": {"barrier": 0.01}}}, {"hop": 3, "cell": 2, "between_sites_of": "Ta", "barrier_eV": {"r²SCAN": 0.97, "PBEsol": 1.31, "RPBE": 1.0}, "end_over_start_eV": {"r²SCAN": -1.32, "PBEsol": -1.06, "RPBE": -1.14}, "substitution_energy_eV": {"r²SCAN": -0.13, "PBEsol": -0.06, "RPBE": -0.1}, "binding_to_the_vacancy_eV": {"r²SCAN": -0.29, "PBEsol": -0.21, "RPBE": -0.22}, "activation_over_the_host's_own_atom_eV": {"r²SCAN": 0.21, "PBEsol": 0.11, "RPBE": 0.09}, "barrier_of_the_host's_own_atom_eV": {"r²SCAN": 1.05, "PBEsol": 1.41, "RPBE": 1.13}, "vacancy's_formation_energy_with_no_guest_eV": {"r²SCAN": 2.57, "PBEsol": 2.83, "RPBE": 1.99}, "log10_of_the_hop's_rate_per_s": {"100 °C": {"r²SCAN": -0.2, "PBEsol": -4.8, "RPBE": -0.6, "spread": 4.6}, "400 °C": {"r²SCAN": 5.9, "PBEsol": 3.3, "RPBE": 5.7, "spread": 2.6}}, "in_r²SCAN": {"with_no_vacancy": {"distance_from_the_site_Å": 0.0, "neighbours": {"N": {"count": 6, "shortest_Å": 2.13, "mean_Å": 2.24}, "Ta": {"count": 7, "shortest_Å": 2.87, "mean_Å": 3.1}}, "charge_e": null, "moment_μB": 0.0}, "at_the_start": {"neighbours": {"N": {"count": 6, "shortest_Å": 1.98, "mean_Å": 2.18}, "Ta": {"count": 7, "shortest_Å": 2.95, "mean_Å": 3.24}}, "charge_e": 2.15, "volume_Å³": 11.8, "moment_μB": 0.0, "atoms_near": "N 0.76 -1.50 1.05; N -0.78 0.65 1.77; N 1.93 0.59 -0.82; N -2.14 0.36 -0.49; N 0.07 -0.75 -2.18; N 0.00 2.26 -0.63; Ta 0.79 1.44 -2.45; Ta -0.03 2.57 1.58; Ta -2.01 -0.63 -2.17; Ta 2.08 -1.20 -2.00; Ta -2.12 2.45 -0.85; Ta 2.64 -2.06 0.69; Al 0.09 -3.18 1.58"}, "at_the_top": {"neighbours": {"N": {"count": 5, "shortest_Å": 1.98, "mean_Å": 2.23}, "Ta": {"count": 5, "shortest_Å": 2.72, "mean_Å": 3.13}}, "charge_e": 2.03, "volume_Å³": 12.9, "moment_μB": 0.0}, "moving_most_across_the_top": "the guest", "at_the_end": {"neighbours": {"Al": {"count": 1, "shortest_Å": 3.2, "mean_Å": 3.2}, "N": {"count": 6, "shortest_Å": 1.89, "mean_Å": 2.18}, "Ta": {"count": 6, "shortest_Å": 3.03, "mean_Å": 3.23}}, "charge_e": 2.3, "volume_Å³": 11.0, "moment_μB": 0.0}, "jump_Å": 2.91, "neighbours_left_behind": 8, "other_atoms_that_moved_over_1_Å": [], "band": [[0.0, 0.0], [0.3, 0.38], [0.7, 0.87], [1.2, 0.78], [1.4, 0.82], [1.7, 0.52], [1.9, 0.32], [2.1], [2.5, -0.37], [2.9, -1.1], [2.9, -1.23]], "moved_with_spin": false, "rise_in_the_cell's_pressure_from_start_to_top_GPa": 0.46, "estimated_change_at_a_relaxed_volume_eV": {"barrier": 0.0}}}, {"hop": 4, "cell": 3, "between_sites_of": "Ta", "barrier_eV": {"r²SCAN": 1.9, "PBEsol": 1.84, "RPBE": 1.8}, "end_over_start_eV": {"r²SCAN": 0.28, "PBEsol": 0.86, "RPBE": 0.38}, "substitution_energy_eV": {"r²SCAN": -0.02, "PBEsol": -0.02, "RPBE": -0.03}, "binding_to_the_vacancy_eV": {"r²SCAN": -0.08, "PBEsol": -0.09, "RPBE": -0.08}, "activation_over_the_host's_own_atom_eV": {"r²SCAN": -0.11, "PBEsol": -0.08, "RPBE": -0.08}, "barrier_of_the_host's_own_atom_eV": {"r²SCAN": 2.09, "PBEsol": 2.01, "RPBE": 1.96}, "vacancy's_formation_energy_with_no_guest_eV": {"r²SCAN": 1.34, "PBEsol": 1.52, "RPBE": 1.1}, "log10_of_the_hop's_rate_per_s": {"100 °C": {"r²SCAN": -12.7, "PBEsol": -12.0, "RPBE": -11.5, "spread": 1.2}, "400 °C": {"r²SCAN": -1.1, "PBEsol": -0.6, "RPBE": -0.4, "spread": 0.7}}, "in_r²SCAN": {"with_no_vacancy": {"distance_from_the_site_Å": 0.0, "neighbours": {"Al": {"count": 1, "shortest_Å": 3.29, "mean_Å": 3.29}, "N": {"count": 4, "shortest_Å": 2.11, "mean_Å": 2.14}, "Ta": {"count": 9, "shortest_Å": 2.82, "mean_Å": 3.07}}, "charge_e": null, "moment_μB": 0.0}, "at_the_start": {"neighbours": {"N": {"count": 4, "shortest_Å": 2.07, "mean_Å": 2.15}, "Ta": {"count": 8, "shortest_Å": 2.91, "mean_Å": 3.09}}, "charge_e": 1.37, "volume_Å³": 14.4, "moment_μB": 0.0}, "at_the_top": {"neighbours": {"N": {"count": 2, "shortest_Å": 2.03, "mean_Å": 2.06}, "Ta": {"count": 8, "shortest_Å": 2.84, "mean_Å": 3.09}}, "charge_e": 1.05, "volume_Å³": 17.7, "moment_μB": 0.0}, "moving_most_across_the_top": "the guest", "at_the_end": {"neighbours": {"Al": {"count": 2, "shortest_Å": 2.73, "mean_Å": 2.77}, "N": {"count": 3, "shortest_Å": 2.08, "mean_Å": 2.29}, "Ta": {"count": 10, "shortest_Å": 2.92, "mean_Å": 3.24}}, "charge_e": null, "moment_μB": 0.0}, "jump_Å": 2.42, "neighbours_left_behind": 5, "other_atoms_that_moved_over_1_Å": [], "band": [[0.0, 0.0], [0.1, 0.28], [0.1, 0.26], [1.2, 1.89], [2.4, 1.03], [2.3, 0.47], [2.4, 0.34], [2.3, 0.37], [2.3, 0.55], [2.4, 0.3], [2.4, 0.29]], "moved_with_spin": false, "rise_in_the_cell's_pressure_from_start_to_top_GPa": 0.26, "estimated_change_at_a_relaxed_volume_eV": {"barrier": 0.01}}}], "run_times": ["r²SCAN relaxations and elastic bands in our DFT code, for a hop into a vacancy, 4 runs (111 atoms): 35 to 70 s each on one H200.", "searches for lower electronic states, and single points in r²SCAN, PBEsol and RPBE, in our DFT code, 7 runs (111 to 112 atoms): 40 to 117 s each on one H200.", "a search for paths on the learned potential PET-MAD-S 1.6, 4 runs (111 atoms): 572 to 938 s each on 4 vCPUs (AMD EPYC).", "r²SCAN relaxations and elastic bands in our DFT code, for a hop into a vacancy, 4 runs (111 atoms): 37 to 86 s each on one H100.", "searches for lower electronic states, and single points in r²SCAN, PBEsol and RPBE, in our DFT code, 8 runs (111 to 112 atoms): 39 to 137 s each on one H100.", "r²SCAN relaxations in our DFT code, of a guest on the host's site, 4 runs (112 atoms): 153 to 227 s each on 8 vCPUs (AMD EPYC 9755, Intel Xeon 6975P-C).", "r²SCAN relaxation of an element's crystal in our DFT code, 2 runs (1 atoms): 9 to 11 s each on 8 vCPUs (AMD EPYC).", "PBEsol relaxation of an element's crystal in our DFT code, 2 runs (1 atoms): 7 to 8 s each on 8 vCPUs (AMD EPYC).", "RPBE relaxation of an element's crystal in our DFT code, 2 runs (1 atoms): 6 to 9 s each on 8 vCPUs (AMD EPYC)."]}